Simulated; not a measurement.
{"formula": "CdZnNi2F8", "space_group": "Cmmm", "property": "magnetic ground state among collinear orders", "method": {"name": "r²SCAN+U (U = 2.4 eV on Ni)", "program": "dft", "known_error": "On oxides and halides with a U in our tests, it told rightly whether a magnet has a net moment or is an antiferromagnet in 158 of 184, missed measured ordered moments by 0.3 μB on average, and gave an order to 10 of 11 that really have none. Its competing phases and elements may have used any of our builds. Put on one zero, their energies agreed within 0.13 meV per atom in nine of ten, but about one magnetic run in fifty ended in another state."}, "notes": ["The moments are spins alone, and a site's is that within a sphere whose radius is about 0.4 of its atom's shortest bond.", "A label such as F2 counts that element's sites, in the structure's order.", "In our tests on five chlorides and bromides, the gap in r²SCAN with a U was up to 1.5 eV too narrow. We have tested no fluoride, whose gap may be several eV too narrow."], "caution": "Some of these results are doubtful; see the notes after them.", "values": {"magnetic_order": "antiferromagnetic", "kind_of_order_is_decided_in_this_method": true, "net_moment_μB_per_formula_unit": 0.0, "site_moments_μB": {"Ni": [1.75, -1.75], "F2": [0.06, -0.06]}, "list_of_orders": [{"order": "the ground state's order (spins opposed in none of the Ni–Ni pairs at 3.09 Å, all at 3.29 Å and half at 4.79 Å)", "energy_meV_per_magnetic_atom": -4.2}, {"order": "spins opposed in none of the Ni–Ni pairs at 3.09 Å, all at 3.29 Å and all at 4.79 Å", "energy_meV_per_magnetic_atom": -3.8}, {"order": "spins opposed in all of the Ni–Ni pairs at 3.09 Å, all at 3.29 Å and half at 4.79 Å", "energy_meV_per_magnetic_atom": -3.5}, {"order": "spins opposed in none of the Ni–Ni pairs at 3.09 Å, all at 3.29 Å and none at 4.79 Å", "energy_meV_per_magnetic_atom": -3.3}, {"order": "parallel spins", "energy_meV_per_magnetic_atom": 0}]}, "structure": {"cell": {"a": 6.742, "b": 6.82, "c": 6.378}, "sites": [["Cd", "2a", 0, 0, 0], ["Zn", "2d", 0, 0, 0.5], ["Ni", "4l", 0, 0.5, 0.2581], ["F", "4i", 0, 0.3211, 0], ["F", "4j", 0, 0.3049, 0.5], ["F", "8o", 0.2052, 0, 0.2702]], "relaxed_in": "r²SCAN+U (U = 2.4 eV on Ni)", "starting_structure": "a calculated one from the Alexandria database"}, "ground_state": {"method": "r²SCAN+U", "program": "dft", "energy_above_hull_meV_per_atom": 30}, "notes_on_the_results": {"notes": ["By their coarse meshes of k-points, the list's energies can be several meV off.", "Spins are parallel out to 3.09 Å, and opposed in all of the Ni–Ni pairs at 3.29 Å. The spins form (111) layers 2.0 Å apart, two up and two down.", "This is the lowest state found from 13 collinear starts. The list's distances and energies, per Ni, are from rougher runs with fewer k-points, on the structure relaxed from parallel spins. With the full k-points, and relaxed only where that promised a gain, this state lies 4.2 meV per Ni below parallel spins. Relaxing this order promised next to no gain, so its structure is the one to which the parallel start relaxed. The list leaves out further states, from −3.3 up."]}}